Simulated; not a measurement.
{"formula": "Ba3Y3MgSe8", "space_group": "R-3m", "property": "plasma frequency and Fermi velocity", "method": {"name": "r²SCAN+rVV10", "program": "The DFT code and BoltzTraP2 26.3.1", "known_error": "In our tests on 28 metals, its plasma frequencies missed the measured ones by 13% in the median and were mostly too high, most of all in the magnets Fe and FeSn, at 1.7 and 2.6 times the measured."}, "notes": ["BoltzTraP2 interpolated the bands from 146 irreducible k-points. The sums over the Fermi surface are at 300 K, without spin–orbit coupling. The plasma frequency is Drude's, unscreened. All electrons are taken to have one mean free path λ, which isn't calculated. Correlations that make electrons heavier are left out."], "structure": {"cell": {"a": 8.344, "c": 22.294}, "sites": [["Ba", "9d", 0.5, 0, 0.5], ["Y", "9e", 0.5, 0, 0], ["Mg", "3a", 0, 0, 0], ["Se", "6c", 0, 0, 0.2618], ["Se", "18h", 0.1648, 0.8352, 0.0693]], "relaxed_in": "r²SCAN+rVV10", "starting_structure": "a calculated one from the Alexandria database"}, "values": {"plasma_frequency_eV": 2.23, "rms_fermi_velocity_1e5_m_per_s": 5.07, "resistivity_times_mean_free_path_1e-16_ohm_m2": 50.0, "lowest_plasma_frequency_eV": 2.21, "highest_plasma_frequency_eV": 2.24, "resistivity_times_mean_free_path_along_best_axis_1e-16_ohm_m2": 49.9, "resistivity_times_mean_free_path_along_worst_axis_1e-16_ohm_m2": 50.1}, "ground_state": {"method": "r²SCAN+rVV10", "program": "dft", "energy_above_hull_meV_per_atom": 77, "magnetic_order": "none"}, "notes_on_the_results": {"notes": ["The plasma frequency is 2.24 eV in the ab plane and 2.21 along c, with a root mean square of 2.23. On their own k-mesh, these sums have 0.22 states per eV and atom at the Fermi level.", "The resistivity times λ is 50.1 × 10⁻¹⁶ Ω m² in the ab plane and 49.9 along c, with a harmonic mean of 50.0.", "The remaining notes are on the crystal's structure and ground state.", "The ground state's Fermi level lies about 0.6 eV above a gap of about 1.5 eV, with 1 electron between them for every 15 atoms."]}, "run_times": {"this_property": ["r²SCAN+rVV10 single point with band energies, 5 runs (15 atoms, 100 k-points): from 9 s (bands at 55 k-points) to 64 s (bands at 320 k-points) on 16 vCPUs (AMD EPYC), summing to 2.5 min.", "BoltzTraP2, band interpolation and Boltzmann transport, 3 runs (15 atoms, 3 bands): from 3 s (32 irreducible k-points) to 3 s (146 irreducible k-points) on 4 vCPUs (Intel Xeon), summing to 9 s.", "Together these used 41 vCPU-minutes."]}}